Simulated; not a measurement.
{"formula": "CoB2S4O16", "space_group": "P2_1/c", "property": "refractive index and optical absorption", "method": {"name": "r²SCAN+U by independent particles, moved to HSE06's gap, without excitons, local fields, phonons or spin–orbit coupling", "program": "dft", "known_error": "We have no test on magnets, and in our tests on 54 other crystals with direct gaps over 1.2 eV, it missed the refractive index measured below the gap by 3% on average."}, "notes": ["In a magnet one shift for all transitions is crude, and those within an ion's own shell, which colour many such crystals, are missing.", "The onsets share the error of HSE06's gap. In our tests on 44 magnetic insulators of 3d metals, HSE06 missed the measured gap, mostly an edge of absorption, by 0.7 eV on average, and was usually too wide.", "Coordinates of k are in the reciprocal axes of the conventional cell.", "The remaining notes are on the crystal's structure and ground state.", "In our tests on oxides, the gap in r²SCAN with a U missed measured ones by 0.5 eV on average, and was about as often too wide as too narrow.", "r²SCAN+U can choose the wrong magnetic order, or give one to a crystal that really has none."], "structure": {"cell": {"a": 7.896, "b": 8.138, "c": 9.624, "beta": 118.71}, "sites": [["Co", "2a", 0, 0, 0], ["B", "4e", 0.2813, 0.0518, 0.6297], ["S", "4e", 0.0025, 0.6241, 0.1659], ["S", "4e", 0.4463, 0.15, 0.1669], ["O", "4e", -0.0001, 0.1351, 0.1865], ["O", "4e", 0.0618, 0.73, 0.6165], ["O", "4e", 0.1283, 0.0209, 0.6745], ["O", "4e", 0.2011, 0.0726, 0.4569], ["O", "4e", 0.2888, 0.034, 0.0866], ["O", "4e", 0.3701, 0.2017, 0.7184], ["O", "4e", 0.4179, 0.5818, 0.1671], ["O", "4e", 0.452, 0.6953, 0.4151]], "relaxed_in": "r²SCAN+U (U = 2.3 eV on Co)", "starting_structure": "a calculated one from the Open Quantum Materials Database"}, "values": {"refractive_index_at_long_wavelengths": 1.6, "electronic_permittivity": 2.57, "refractive_index_at_589_nm": 1.62, "refractive_index_at_589_nm_by_polarisation": {"at 56° from c": 1.6, "along b": 1.61, "at 27° from a": 1.63}, "birefringence_at_long_wavelengths": 0.026, "birefringence_at_589_nm": 0.027, "abbe_number": 78, "onset_of_direct_absorption_at_1_per_μm_eV": 5.59, "onset_above_band_gap_eV": 0.5, "onset_of_direct_absorption_at_10_per_μm_eV": 9.44, "direct_absorption_at_589_nm_per_μm": 0, "efficiency_of_an_ideal_solar_cell_0.5_μm_thick_by_direct_absorption_percent": 0.0}, "ground_state": {"method": "r²SCAN+U", "program": "dft", "energy_above_hull_meV_per_atom": 0, "magnetic_order": "antiferromagnetic"}, "notes_on_the_results": {"notes": ["Every transition is moved up by 1.19 eV, which makes the least direct gap 5.10 eV, as in HSE06. That is also its band gap, to within 0.02 eV.", "The transition across r²SCAN+U's least direct gap, at the zone-boundary point k = (0, 0.5, 0.5), is forbidden or nearly so: its Kane energy 2|p|²/m is under 0.01 eV. No transition at that point up to 3.0 eV higher has a mean Kane energy of 1 eV.", "Direct absorption that is under 1 per μm, but can still matter in a thick piece, begins at the least direct gap of 5.10 eV.", "Some polarisation reaches 1 per μm at 5.58 eV, and at 6.26 eV all of them do, a spread of 0.69 eV. The first polarisation lies nearly perpendicular to the bc plane and the last perpendicular to the bc plane, 8° apart. In between, the strongest absorption falls back to 0.26 per μm, at 5.88 eV.", "Up to 12 eV, the mean ε₂, smoothed, has peaks of 0.22 at 5.7 eV, 0.25 at 7.4 eV and 3.9 at 11.5 eV."]}, "run_times": {"this_property": ["HSE06 single point with band energies (46 atoms, 12 k-points, bands at 6 k-points, spin-polarised): 2.3 min on 16 vCPUs (AMD EPYC).", "r²SCAN+U single point with independent-particle optics, 2 runs (46 atoms, 72 k-points, spin-polarised): 3.2 min (1 k-point for the optics, 84 empty bands) and 34 min (133 empty bands) on 16 vCPUs (AMD EPYC).", "Together these used 11 vCPU-hours."]}}